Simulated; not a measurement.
{"formula": "MnTi3Se6", "space_group": "R-3", "property": "band gap", "method": {"name": "HSE06, without phonons or spin–orbit coupling", "program": "dft", "known_error": "In our tests on 44 magnetic insulators of 3d metals, HSE06 missed the measured gap, mostly an edge of absorption, by 0.7 eV on average, and was usually too wide."}, "notes": ["The least direct gap is taken within one spin.", "HSE06 can hold up moments and open a false gap in a compound that is really a metal, as many with one d electron or a mixed valence are.", "Coordinates of k are in the reciprocal axes of the conventional cell.", "The remaining notes are on the crystal's structure and ground state.", "Without a U, r²SCAN can turn an insulating sulfide or selenide with moments into a metal, as r²SCAN did GaV₄S₈ in our tests, though most such metals had no gap in HSE06 either.", "r²SCAN can give a metal moments that are too large, or that the real one lacks, and can choose the wrong order."], "values": {"band_gap_eV": 0.56, "gap_type": "between opposite spins", "valence_top_at": "zone-boundary point k = (0, 0.5, 1)", "conduction_bottom_at": "zone-boundary point k = (0.5, 0, 0.5)", "least_direct_gap_eV": 0.9, "least_direct_gap_at": "zone-boundary point k = (0, 0.5, 1)"}, "structure": {"cell": {"a": 6.254, "c": 18.717}, "sites": [["Mn", "3a", 0, 0, 0], ["Ti", "3b", 0, 0, 0.5], ["Ti", "6c", 0, 0, 0.1673], ["Se", "18f", -0.0009, 0.3357, 0.9148]], "relaxed_in": "r²SCAN", "starting_structure": "a calculated one from the Alexandria database"}, "ground_state": {"method": "r²SCAN", "program": "dft", "energy_above_hull_meV_per_atom": 1, "band_gap_eV": 0.0, "magnetic_order": "ferrimagnetic"}, "notes_on_the_results": {"notes": ["The valence top is in the minority spin, and the conduction bottom in the other.", "The structure was relaxed as a metal's, since r²SCAN leaves it no gap."]}, "run_times": {"this_property": ["HSE06 single point with band energies, 2 runs (10 atoms, 81 k-points, spin-polarised): 68 s (bands at 8 k-points) and 86 s (bands at 7 k-points) on 16 vCPUs (AMD EPYC).", "PBEsol+U single point, 2 runs (10 atoms, 16 k-points, spin-polarised): 6 to 8 s each on 4 vCPUs (Intel Xeon).", "PBEsol+U search for the lowest filling of the orbitals (10 atoms, 16 k-points, spin-polarised, light settings): 2.0 min on 4 vCPUs (Intel Xeon 6975P-C).", "HSE06 single point with band energies (10 atoms, 81 k-points, bands at 8 k-points, spin-polarised): 6.4 min on 16 vCPUs (AMD EPYC).", "Together these used 2.6 vCPU-hours."]}}